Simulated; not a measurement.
{"formula": "CsAg(NO3)2", "space_group": "C2/m", "property": "lattice thermal conductivity", "of": {"temperature_K": 300}, "method": {"name": "the phonons' Boltzmann equation with three-phonon, four-phonon and isotope scattering, and wave-like tunnelling between branches, on forces from r²SCAN", "program": "The DFT code, phono3py 4.13 and FourPhonon 1.3, with our own scripts for the force constants", "known_error": "In our tests near 300 K, some in PBEsol, crystals that were too anharmonic for this method or had imaginary modes came out at 0.3 to 4 times the measured value."}, "notes": ["The crystal is taken as perfectly ordered, and any mixing of its elements on one kind of site, as in a solid solution, would usually lower the conductivity, and greatly if their masses differ widely.", "An element's sites are numbered in the order in which the structure lists them.", "Wavevectors q are in the reciprocal axes of the conventional cell.", "The remaining notes are on the crystal's structure and ground state.", "r²SCAN puts Cu's and Ag's filled d levels too high, so such a compound's gap is typically 0.8 to 1.5 eV too narrow, and can close."], "caution": "Some of these results are doubtful; see the notes after them.", "structure": {"cell": {"a": 20.633, "b": 5.572, "c": 5.496, "beta": 96.13}, "sites": [["Cs", "4i", 0.0905, 0, 0.286], ["Ag", "4i", 0.3213, 0, 0.1796], ["N", "4i", 0.2597, 0, 0.6617], ["N", "4i", 0.4611, 0, 0.2344], ["O", "4i", 0.2186, 0, 0.8127], ["O", "4i", 0.2408, 0, 0.436], ["O", "4i", 0.3196, 0, 0.7322], ["O", "4i", 0.4786, 0, 0.7414], ["O", "8j", 0.0702, 0.3051, 0.7781]], "relaxed_in": "r²SCAN", "starting_structure": "a calculated one from the Materials Project"}, "values": {"conductivity_W_per_m_K": null}, "ground_state": {"method": "r²SCAN", "program": "dft", "energy_above_hull_meV_per_atom": 0, "magnetic_order": "none"}, "notes_on_the_results": {"notes": ["The conductivity isn't settled, since at 300 K the calculated widths of its phonons are on average 68.4% of their frequencies, counting none as over 100%, and we trust this perturbation theory only up to 8%. Without four-phonon scattering, whose calculated rates are unsure once they are so high, the mean width would be 17.1%. The fitted force constants give no imaginary phonon.", "The solution itself came to 1.07 W/(m K), as a mean over directions. That and the figures below may be far off, and count as no values. In our tests, crystals that were too anharmonic mostly came out at 0.4 to 0.9 times their measured conductivities, but CuI at 4 times. The force constants were fitted to the forces in 70 randomly displaced supercells, with Born charges found by perturbation theory with r²SCAN.", "By direction, the solution came to 1.61 W/(m K) along a, 0.88 along b and 0.74 along c.", "The heat capacity is 1.78 MJ/(m³ K). In displacements as large as classical thermal motion's, the cubic forces are 14% of the harmonic ones. The strongest bonds set that figure, which says little of a loosely held atom. Over all the modes, most of which carry little heat, the phonons' widths are on average 68.4% of their frequencies, and would be 17.1% without four-phonon scattering. Four-phonon collisions make 69% of the scattering of those that carry the heat.", "Half of the heat is carried by phonons below 25 cm⁻¹, and nine tenths below 207, in a spectrum that reaches 1506 and whose widest gap runs from 239 to 717. Half is carried by free paths of over 0.53 nm, in modes that hold 0.81% of the heat capacity. Half is carried by phonons that are faster than 1.3 km/s, and half by those that live longer than 0.52 ps. These medians follow whichever modes still carry the heat, so more scattering can raise them. Those figures are of the mean over directions. In the worst one, half of the heat is carried by modes that hold 1.5% of the heat capacity, and the carriers' velocities have a median component that way of 0.90 km/s, and their lifetimes a median of 0.23 ps. In the best, those are 0.10%, 1.1 km/s and 1.2 ps.", "By frequency, in steps of 25 cm⁻¹ from zero, the shares of the heat are 50, 19, 7, 2, 3, 2, 2, 3 and 9%, with 4% above 225. By branch, counted from the lowest at each wavevector, the first 6 carry 27, 21, 5, 3, 2 and 5%, and the other 54 together 36%.", "These are the 8 modes with the largest shares of the heat on this mesh of 378 wavevectors, each with its number of equivalent wavevectors, its frequency, speed and lifetime, and their joint share: branch 1 at q = (1/3, 0, 0), ×2, 6 cm⁻¹, 1.4 km/s, 27 ps, 11.3%; branch 2 at q = (1/3, 1/7, 0), ×4, 17 cm⁻¹, 1.7 km/s, 3.1 ps, 5.5%; branch 2 at q = (0, 1/7, 0), ×2, 11 cm⁻¹, 1.3 km/s, 6.3 ps, 4.5%; branch 1 at q = (1/3, 1/7, 0), ×4, 12 cm⁻¹, 1.3 km/s, 3.4 ps, 3.5%; branch 1 at q = (0, 1/7, 0), ×2, 10 cm⁻¹, 1.1 km/s, 4.7 ps, 2.5%; branch 2 at q = (0, 0, 1/9), ×2, 9 cm⁻¹, 1.2 km/s, 4.1 ps, 2.0%; branch 1 at q = (1/3, 1/7, 1/9), ×4, 18 cm⁻¹, 1.8 km/s, 1.2 ps, 2.0%; branch 2 at q = (1/3, 0, 1/9), ×2, 16 cm⁻¹, 2.2 km/s, 1.6 ps, 1.9%. The modes nearest Γ also stand for the longer waves that the mesh misses, so their shares, and those of the lowest frequencies, depend on the mesh. The four-phonon rates are sampled at random, so the lifetime and share of a mode that is scattered mostly that way can be far off.", "It would be 21% higher without four-phonon scattering, the same with one isotope of each element, and the same by relaxation times, which treat every collision as resisting the flow. Tunnelling between modes gives 96% of it, or 1.0 W/(m K), which is left out of the shares of the heat above. In grains of 100 nm, whose walls scatter every phonon, it is 1.07 W/(m K), or 100% as much. That includes 1.0 W/(m K) of tunnelling, which was calculated again with the walls' scattering added to the modes' widths. Of the heat in those grains, tunnelling aside, half is carried below 28 cm⁻¹ and nine tenths below 208, and the lowest three branches carry 52%. With tunnelling, the conductivity within such a grain is 1.60 W/(m K) along a, 0.88 along b and 0.74 along c. Tunnelling isn't calculated again for the mean values without four-phonon scattering and with one isotope of each element, but is held at 1.0 W/(m K).", "By the fitted force constants, the lowest optical mode at Γ is 28 cm⁻¹, moving the atoms mostly along b, with 76% of its kinetic energy on Ag and 14% on Cs; and the lowest mode of the waves that double the cell, at the zone-boundary point q = (1, 0, 0), is 14 cm⁻¹, moving the atoms mostly along c, with 65% of its kinetic energy on Cs and 23% on O (12% on O5). Under 40 cm⁻¹ the fit can be off by tens of cm⁻¹, and can hide a weak instability. A mode can be low because its atoms are heavy, so these shares needn't show which atom is held most loosely.", "At 300 K its phonons are strongly damped. Heat then also shifts their frequencies, which is left out, and can change the value by a third or more. The widths and the four-phonon share may be too high, and the conductivity too low, since the crystal has stiff bonds, with phonons up to 1506 cm⁻¹, and where such bonds swing, as in a molecular ion, this method can overstate four-phonon scattering.", "In its harmonic spectrum, by frozen waves, a mode at Γ or on the zone's boundary is too soft, beside the calculation's noise, to be sure of its frequency or that it's real."]}, "run_times": {"this_property": ["Drawing of randomly displaced supercells: 2 s on 4 vCPUs (AMD EPYC).", "r²SCAN single point, 16 runs: from 16 s to 19 s (both of those: 60 atoms, 4 k-points) on 4 vCPUs (AMD EPYC), summing to 4.5 min.", "r²SCAN single point, 58 runs: from 6 s (100 atoms, 2 k-points) to 21 s (100 atoms, 2×2×2 k-mesh) on 16 vCPUs (AMD EPYC), summing to 11 min.", "r²SCAN DFPT permittivity and Born charges with their ground state (20 atoms, 36 k-points, further k-points of its own for the field's response): 18 s on 16 vCPUs (AMD EPYC).", "phono3py and FourPhonon, phonon Boltzmann transport with three-phonon scattering and randomly sampled four-phonon processes, after a fit of force constants to given forces (20 atoms, 378 three-phonon q-points): 8.6 min on 16 vCPUs (AMD EPYC).", "Together these used 5.7 vCPU-hours."]}}